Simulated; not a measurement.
{"formula": "Ba8CuGa2", "space_group": "C2/m", "property": "magnetic ground state among collinear orders", "method": {"name": "r²SCAN", "program": "dft", "known_error": "On metals with no moment on V to Ni or in an f shell in our tests, it told rightly whether a magnet has a net moment or is an antiferromagnet in 4 of 7, gave moments to 7 of 18 that have no magnetic order, and made weak magnets' moments several times too large. Its competing phases and elements may have used any of our builds. Put on one zero, their energies agreed within 0.13 meV per atom in nine of ten, but about one magnetic run in fifty ended in another state."}, "notes": ["The moments are spins alone, and a site's is that within a sphere whose radius is about 0.4 of its atom's shortest bond.", "A label such as Ba1 counts that element's sites, in the structure's order."], "caution": "Some of these results are doubtful; see the notes after them.", "values": {"magnetic_order": "antiferromagnetic", "kind_of_order_is_decided_in_this_method": true, "net_moment_μB_per_formula_unit": 0.0, "site_moments_μB": {"Ba1": [0.04, -0.04], "Ba2": [0.04, -0.04], "Ba3": [0.05, -0.05], "Ga": [0.11, -0.11]}, "list_of_orders_from_another_structure_or_filling": [{"order": "the ground state's order", "energy_meV_per_magnetic_atom": -32}, {"order": "weak moments with another filling of the orbitals", "energy_meV_per_magnetic_atom": -18.3}, {"order": "parallel spins", "energy_meV_per_magnetic_atom": -15.5}, {"order": "weak moments", "energy_meV_per_magnetic_atom": 0}]}, "structure": {"cell": {"a": 21.366, "b": 5.693, "c": 8.072, "beta": 103.43}, "sites": [["Ba", "4i", 0.0936, 0, 0.4339], ["Ba", "4i", 0.1645, 0, 0.9662], ["Ba", "4i", 0.2872, 0, 0.6796], ["Ba", "4i", 0.4588, 0, 0.1943], ["Cu", "2a", 0, 0, 0], ["Ga", "4i", 0.3092, 0, 0.2775]], "relaxed_in": "r²SCAN", "starting_structure": "a calculated one from the Alexandria database"}, "ground_state": {"method": "r²SCAN", "program": "dft", "energy_above_hull_meV_per_atom": 34}, "notes_on_the_results": {"notes": ["By their coarse meshes of k-points, the list's energies can be several meV off.", "The runs in the list of orders had another structure, spin state or filling of the orbitals than the ground state, so their energies don't measure the coupling of its spins.", "Spins are opposed in all of the Ga–Ga pairs at 5.41 Å and in none at 5.62 Å. The spins form (001) layers 3.5 to 4.4 Å apart, two up and two down. Only some starts reach its moments, and DFT often gives such a metal moments that the real one lacks, so this one's may not be real.", "This is the lowest state found from seven collinear starts. The list's distances and energies, per Ga, are from rougher runs with fewer k-points, on the structure to which parallel spins first relaxed. With the two compared states relaxed and with the full k-points, this state lies 14.0 meV per Ga below the state with weak moments. The list leaves out the state without moments, which lies at +30.", "Parallel spins gain 20 meV per Ga by a distortion that changes the crystal's symmetry, to which an opposed start led. No other order was obtained there."]}}